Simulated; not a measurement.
{"formula": "ScHf2ZrAs4", "space_group": "P2/m", "property": "electric field gradients and quadrupole couplings", "method": {"name": "r²SCAN", "program": "dft", "known_error": "In our tests on 74 crystals, 83 quadrupole couplings of various elements lay typically 10% from the measured ones, and within 25% four times in five, though small ones can be far off."}, "notes": ["The gradients are for atoms at rest. Vzz is the tensor's principal value of largest size. A coupling is the size of eQVzz/h, for the isotope's tabulated quadrupole moment Q (Stone, IAEA, INDC(NDS)-0833, 2021). A site's number counts its element's sites in the structure's order.", "Spin–orbit coupling is left out, which can move the gradients at and beside Hf. In our tests it moved some heavy elements' by next to nothing, and Bi's in Bi₂Se₃ by over half."], "caution": "Some of these results are doubtful; see the notes after them.", "structure": {"cell": {"a": 6.648, "b": 3.832, "c": 6.655, "beta": 109.36}, "sites": [["Sc", "1a", 0, 0, 0], ["Hf", "1e", 0.5, 0.5, 0], ["Hf", "1g", 0.5, 0, 0.5], ["Zr", "1f", 0, 0.5, 0.5], ["As", "2m", 0.2532, 0, 0.7527], ["As", "2n", 0.2522, 0.5, 0.2492]], "relaxed_in": "r²SCAN", "starting_structure": "a calculated one from the Alexandria database"}, "values": {"sites": {"Sc": {"Vzz_1e21_V_per_m2": -0.24, "asymmetry": 0.3, "isotope": "45Sc", "quadrupole_coupling_size_MHz": 1.28, "highest_NQR_line_MHz": 0.271}, "Hf1": {"Vzz_1e21_V_per_m2": -2.45, "asymmetry": 0.6, "isotope": "177Hf", "quadrupole_coupling_size_MHz": 200, "highest_NQR_line_MHz": 41.3}, "Hf2": {"Vzz_1e21_V_per_m2": -1.87, "asymmetry": 0.32, "isotope": "177Hf", "quadrupole_coupling_size_MHz": 152, "highest_NQR_line_MHz": 32.3}, "Zr": {"Vzz_1e21_V_per_m2": -0.97, "asymmetry": 0.78, "isotope": "91Zr", "quadrupole_coupling_size_MHz": 4.11, "highest_NQR_line_MHz": 1.13}, "As1": {"Vzz_1e21_V_per_m2": 0.31, "asymmetry": 0.29, "Vzz_axis": "along its bonds to Hf and Sc", "isotope": "75As", "quadrupole_coupling_size_MHz": 2.34, "highest_NQR_line_MHz": 1.18}, "As2": {"Vzz_1e21_V_per_m2": -0.35, "asymmetry": 0.31, "Vzz_axis": "along its bonds to Hf and Zr", "isotope": "75As", "quadrupole_coupling_size_MHz": 2.62, "highest_NQR_line_MHz": 1.33}}}, "ground_state": {"method": "r²SCAN", "program": "dft", "energy_above_hull_meV_per_atom": 43, "magnetic_order": "none"}, "notes_on_the_results": {"notes": ["At As1, a coarser mesh of k-points changes the gradient by 11%.", "At As2, a coarser mesh of k-points changes the gradient by 13%.", "By Löwdin's projections, As1's p orbital along the axis of Vzz holds 1.33 electrons, and the two across it 1.32 each on average; As2's p orbital along the axis of Vzz holds 1.33 electrons, and the two across it 1.34 each on average. These counts move charge from anions to cations, so they compare only between sites with like neighbours, and to about 0.03 electron. In our tests an imbalance of under 0.2 electron followed the gradient poorly.", "At Sc, Hf1, Hf2 and Zr, a coarser mesh of k-points may change the gradient by up to a quarter, or by 0.04 × 10²¹ V/m² where it is small."]}, "run_times": {"this_property": ["r²SCAN single point with electric field gradients, 2 runs (8 atoms): 23 s (1,170 k-points) and 47 s (2,618 k-points) on 16 vCPUs (AMD EPYC).", "r²SCAN single point (8 atoms, 560 k-points): 20 s on 16 vCPUs (AMD EPYC).", "Together these used 24 vCPU-minutes."]}}